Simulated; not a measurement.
{"material": "amorphous Ta₀.₈Nb₀.₂O₂.₅ on GaN", "family": "amorphous insulators on GaN and silicon carbide", "design": {"channel": "GaN", "host": "Ta", "guest": "Nb", "share": 0.2, "nitrogen": 0}, "what": "one periodic stack of amorphous Ta₀.₈Nb₀.₂O₂.₅ and GaN(0001), with two interfaces", "formula": "Ga120Nb6Ta24H18N120O84", "method": "Quenched from the melt with the learned potential PET-MAD, and partly relaxed in r²SCAN with the channel's inner planes held. The barriers use this stack's line-up, HSE06 edges for the channel, and dielectric-dependent PBE0 edges for the vibrating glass. The channel is two mirrored halves, whose backs are capped with hydrogen and face each other across a gap.", "check_against_measurements": {"summary": "Barriers for holes were compared with 18 photoemission values from three groups, mostly of simple oxides on GaN. A change of insulator within one group's values was 0.63 eV off, against 1.03 eV for predicting no change, but among the metal oxides alone it was hardly better than predicting no change. Barriers for electrons failed the same check (1.6 eV off, no better than no change), and oxynitrides, the interface's own dipole and the other properties are unchecked.", "properties": {"barrier for holes": {"bar": "missed, with an error in a change of 0.63 eV, where 0.5 was allowed and predicting no change gives 1.03", "least_change_taken_as_resolved": "0.65 eV"}}, "failed": {"barrier for electrons": "an error in a change of 1.63 eV, against a bar of 0.50 and 1.60 for predicting no change"}}, "known_limit": "Against 12 measured cases on GaN and SiC, ten of this method's conduction edges were within about 0.8 eV, as often high as low. MgO's was about 3 eV too low, and that of an oxide of Al and Ti 1.5 eV too high. So a change in the barrier for electrons between insulators was no better than predicting none.", "caveats": ["By our own rule, a cell is partly crystallised if its cations' strongest Bragg peak is over half a perfect crystal's. Glassy ones have 0.15 to 0.4 of it, and some lie between.", "The hybrid's gaps of these glasses can miss those of real films by about 2 eV either way. Silica's is 9.9 eV against a measured 8.9 (Afanas'ev and Stesmans, 2000), and MgO's barriers on GaN are 2.3 eV for holes and 0.1 for electrons, against a measured 1.2 and 2.8 (Supardan and colleagues, 2019)."], "against_photoemission": "This very pair wasn't compared. In the check's Ta₂O₅ on GaN, the insulator's conduction edge over the channel's valence edge is 0.78 eV above one group's measured value, and the barrier for holes is 0.44 eV above one group's measured value. This design may miss by another amount.", "quench_ps": 13.8, "partly_crystallised": false, "strongest_bragg_peak_of_the_cations": 0.32, "barriers_ev": {"electrons": 1.035, "holes": 1.349}, "r2scan_gap_at_one_k_point_ev": 2.236, "largest_force_left_ev_angstrom": 0.123, "structure_from_learned_potential": {"lattice_angstrom": [[9.567, 5.524, 0.0], [-9.567, 5.524, 0.0], [0.0, 0.0, 47.743]], "sites_fractional": [["Ga", 0.9975, 0.5003, 0.5866], ["Ga", 0.1624, 0.8312, 0.5856], ["Ga", 0.9972, 0.9982, 0.5873], ["Ga", 0.164, 0.3357, 0.5887], ["Ga", 0.3269, 0.6656, 0.5855], ["Ga", 0.3347, 0.165, 0.5888], ["Ga", 0.4954, 0.5013, 0.5866], ["Ga", 0.6624, 0.8384, 0.589], ["Ga", 0.4919, 0.9951, 0.5878], ["Ga", 0.6656, 0.3342, 0.5858], ["Ga", 0.8328, 0.6671, 0.5877], ["Ga", 0.8318, 0.1674, 0.5872], ["N", 0.1615, 0.6654, 0.5726], ["N", 0.3285, 0.9989, 0.5734], ["N", 0.167, 0.1684, 0.5763], ["N", 0.3279, 0.4985, 0.5732], ["N", 0.4956, 0.8312, 0.5736], ["N", 0.4973, 0.3342, 0.5745], ["N", 0.6657, 0.6707, 0.5759], ["N", 0.8316, 0.0006, 0.5746], ["N", 0.6618, 0.1631, 0.5748], ["N", 0.8323, 0.5018, 0.5732], ["N", 0.9962, 0.8327, 0.5732], ["N", 0.9985, 0.3337, 0.5737], ["Ga", 0.1659, 0.6664, 0.5325], ["Ga", 0.3329, 1.0, 0.5331], ["Ga", 0.1672, 0.1673, 0.5343], ["Ga", 0.3321, 0.4995, 0.5329], ["Ga", 0.4998, 0.8332, 0.5332], ["Ga", 0.4992, 0.3332, 0.5334], ["Ga", 0.667, 0.6679, 0.534], ["Ga", 0.833, 0.9998, 0.5336], ["Ga", 0.666, 0.1657, 0.5335], ["Ga", 0.8339, 0.5009, 0.5329], ["Ga", 0.9994, 0.833, 0.5329], ["Ga", 0.0005, 0.3337, 0.5332], ["N", 0.0, 0.5, 0.5199], ["N", 0.1667, 0.8333, 0.5199], ["N", 0.0, 0.0, 0.5199], ["N", 0.1667, 0.3333, 0.5199], ["N", 0.3333, 0.6667, 0.5199], ["N", 0.3333, 0.1667, 0.5199], ["N", 0.5, 0.5, 0.5199], ["N", 0.6667, 0.8333, 0.5199], ["N", 0.5, 0.0, 0.5199], ["N", 0.6667, 0.3333, 0.5199], ["N", 0.8333, 0.6667, 0.5199], ["N", 0.8333, 0.1667, 0.5199], ["Ga", 0.0, 0.5, 0.4789], ["Ga", 0.1667, 0.8333, 0.4789], ["Ga", 0.0, 0.0, 0.4789], ["Ga", 0.1667, 0.3333, 0.4789], ["Ga", 0.3333, 0.6667, 0.4789], ["Ga", 0.3333, 0.1667, 0.4789], ["Ga", 0.5, 0.5, 0.4789], ["Ga", 0.6667, 0.8333, 0.4789], ["Ga", 0.5, 0.0, 0.4789], ["Ga", 0.6667, 0.3333, 0.4789], ["Ga", 0.8333, 0.6667, 0.4789], ["Ga", 0.8333, 0.1667, 0.4789], ["N", 0.1667, 0.6667, 0.4655], ["N", 0.3333, 1.0, 0.4655], ["N", 0.1667, 0.1667, 0.4655], ["N", 0.3333, 0.5, 0.4655], ["N", 0.5, 0.8333, 0.4655], ["N", 0.5, 0.3333, 0.4655], ["N", 0.6667, 0.6667, 0.4655], ["N", 0.8333, 1.0, 0.4655], ["N", 0.6667, 0.1667, 0.4655], ["N", 0.8333, 0.5, 0.4655], ["N", 0.0, 0.8333, 0.4655], ["N", 1.0, 0.3333, 0.4655], ["Ga", 0.1667, 0.6667, 0.4245], ["Ga", 0.3333, 1.0, 0.4245], ["Ga", 0.1667, 0.1667, 0.4245], ["Ga", 0.3333, 0.5, 0.4245], ["Ga", 0.5, 0.8333, 0.4245], ["Ga", 0.5, 0.3333, 0.4245], ["Ga", 0.6667, 0.6667, 0.4245], ["Ga", 0.8333, 1.0, 0.4245], ["Ga", 0.6667, 0.1667, 0.4245], ["Ga", 0.8333, 0.5, 0.4245], ["Ga", 0.0, 0.8333, 0.4245], ["Ga", 1.0, 0.3333, 0.4245], ["N", 0.0, 0.5, 0.4111], ["N", 0.1667, 0.8333, 0.4111], ["N", 0.0, 0.0, 0.4111], ["N", 0.1667, 0.3333, 0.4111], ["N", 0.3333, 0.6667, 0.4111], ["N", 0.3333, 0.1667, 0.4111], ["N", 0.5, 0.5, 0.4111], ["N", 0.6667, 0.8333, 0.4111], ["N", 0.5, 0.0, 0.4111], ["N", 0.6667, 0.3333, 0.4111], ["N", 0.8333, 0.6667, 0.4111], ["N", 0.8333, 0.1667, 0.4111], ["Ga", 0.0, 0.5, 0.3701], ["Ga", 0.1667, 0.8333, 0.3701], ["Ga", 0.0, 0.0, 0.3701], ["Ga", 0.1667, 0.3333, 0.3701], ["Ga", 0.3333, 0.6667, 0.3701], ["Ga", 0.3333, 0.1667, 0.3701], ["Ga", 0.5, 0.5, 0.3701], ["Ga", 0.6667, 0.8333, 0.3701], ["Ga", 0.5, 0.0, 0.3701], ["Ga", 0.6667, 0.3333, 0.3701], ["Ga", 0.8333, 0.6667, 0.3701], ["Ga", 0.8333, 0.1667, 0.3701], ["N", 0.1667, 0.6667, 0.3567], ["N", 0.3333, 1.0, 0.3567], ["N", 0.1667, 0.1667, 0.3567], ["N", 0.3333, 0.5, 0.3567], ["N", 0.5, 0.8333, 0.3567], ["N", 0.5, 0.3333, 0.3567], ["N", 0.6667, 0.6667, 0.3567], ["N", 0.8333, 1.0, 0.3567], ["N", 0.6667, 0.1667, 0.3567], ["N", 0.8333, 0.5, 0.3567], ["N", 0.0, 0.8333, 0.3567], ["N", 1.0, 0.3333, 0.3567], ["H", 0.3333, 1.0, 0.3353], ["H", 0.1667, 0.1667, 0.3353], ["H", 0.3333, 0.5, 0.3353], ["H", 0.5, 0.8333, 0.3353], ["H", 0.6667, 0.6667, 0.3353], ["H", 0.6667, 0.1667, 0.3353], ["H", 0.8333, 0.5, 0.3353], ["H", 0.0, 0.8333, 0.3353], ["H", 1.0, 0.3333, 0.3353], ["Ga", 0.0048, 0.5, 0.9996], ["Ga", 0.1675, 0.8393, 0.0035], ["Ga", 0.9979, 0.9951, 0.9977], ["Ga", 0.1623, 0.3273, 0.9991], ["Ga", 0.3348, 0.6725, 0.0022], ["Ga", 0.3363, 0.1663, 0.998], ["Ga", 0.4939, 0.4994, 0.0019], ["Ga", 0.6643, 0.8312, 0.0014], ["Ga", 0.5004, 0.0028, 0.0013], ["Ga", 0.6684, 0.3425, 0.9997], ["Ga", 0.8369, 0.6692, 0.9991], ["Ga", 0.8325, 0.1663, 0.9999], ["N", 0.167, 0.67, 0.0137], ["N", 0.3375, 0.0058, 0.0148], ["N", 0.1675, 0.1617, 0.012], ["N", 0.3258, 0.4986, 0.0137], ["N", 0.5028, 0.8384, 0.0148], ["N", 0.4977, 0.3337, 0.0137], ["N", 0.6659, 0.6622, 0.0136], ["N", 0.8327, 0.9984, 0.0132], ["N", 0.6684, 0.1737, 0.0124], ["N", 0.8394, 0.504, 0.0126], ["N", 0.9963, 0.8337, 0.0147], ["N", 0.9996, 0.3318, 0.0137], ["Ga", 0.1662, 0.6667, 0.0547], ["Ga", 0.3344, 0.0019, 0.0549], ["Ga", 0.1669, 0.1652, 0.0533], ["Ga", 0.3316, 0.499, 0.0546], ["Ga", 0.5009, 0.8345, 0.0551], ["Ga", 0.4992, 0.3325, 0.0543], ["Ga", 0.6672, 0.6659, 0.0544], ["Ga", 0.8342, 1.0, 0.0539], ["Ga", 0.6675, 0.1681, 0.0539], ["Ga", 0.8346, 0.5011, 0.0538], ["Ga", 0.9986, 0.8338, 0.0547], ["Ga", 0.0002, 0.3331, 0.0542], ["N", 0.0, 0.5, 0.0678], ["N", 0.1667, 0.8333, 0.0678], ["N", 0.0, 0.0, 0.0678], ["N", 0.1667, 0.3333, 0.0678], ["N", 0.3333, 0.6667, 0.0678], ["N", 0.3333, 0.1667, 0.0678], ["N", 0.5, 0.5, 0.0678], ["N", 0.6667, 0.8333, 0.0678], ["N", 0.5, 0.0, 0.0678], ["N", 0.6667, 0.3333, 0.0678], ["N", 0.8333, 0.6667, 0.0678], ["N", 0.8333, 0.1667, 0.0678], ["Ga", 0.0, 0.5, 0.1088], ["Ga", 0.1667, 0.8333, 0.1088], ["Ga", 0.0, 0.0, 0.1088], ["Ga", 0.1667, 0.3333, 0.1088], ["Ga", 0.3333, 0.6667, 0.1088], ["Ga", 0.3333, 0.1667, 0.1088], ["Ga", 0.5, 0.5, 0.1088], ["Ga", 0.6667, 0.8333, 0.1088], ["Ga", 0.5, 0.0, 0.1088], ["Ga", 0.6667, 0.3333, 0.1088], ["Ga", 0.8333, 0.6667, 0.1088], ["Ga", 0.8333, 0.1667, 0.1088], ["N", 0.1667, 0.6667, 0.1222], ["N", 0.3333, 1.0, 0.1222], ["N", 0.1667, 0.1667, 0.1222], ["N", 0.3333, 0.5, 0.1222], ["N", 0.5, 0.8333, 0.1222], ["N", 0.5, 0.3333, 0.1222], ["N", 0.6667, 0.6667, 0.1222], ["N", 0.8333, 1.0, 0.1222], ["N", 0.6667, 0.1667, 0.1222], ["N", 0.8333, 0.5, 0.1222], ["N", 0.0, 0.8333, 0.1222], ["N", 1.0, 0.3333, 0.1222], ["Ga", 0.1667, 0.6667, 0.1632], ["Ga", 0.3333, 1.0, 0.1632], ["Ga", 0.1667, 0.1667, 0.1632], ["Ga", 0.3333, 0.5, 0.1632], ["Ga", 0.5, 0.8333, 0.1632], ["Ga", 0.5, 0.3333, 0.1632], ["Ga", 0.6667, 0.6667, 0.1632], ["Ga", 0.8333, 1.0, 0.1632], ["Ga", 0.6667, 0.1667, 0.1632], ["Ga", 0.8333, 0.5, 0.1632], ["Ga", 0.0, 0.8333, 0.1632], ["Ga", 1.0, 0.3333, 0.1632], ["N", 0.0, 0.5, 0.1766], ["N", 0.1667, 0.8333, 0.1766], ["N", 0.0, 0.0, 0.1766], ["N", 0.1667, 0.3333, 0.1766], ["N", 0.3333, 0.6667, 0.1766], ["N", 0.3333, 0.1667, 0.1766], ["N", 0.5, 0.5, 0.1766], ["N", 0.6667, 0.8333, 0.1766], ["N", 0.5, 0.0, 0.1766], ["N", 0.6667, 0.3333, 0.1766], ["N", 0.8333, 0.6667, 0.1766], ["N", 0.8333, 0.1667, 0.1766], ["Ga", 0.0, 0.5, 0.2176], ["Ga", 0.1667, 0.8333, 0.2176], ["Ga", 0.0, 0.0, 0.2176], ["Ga", 0.1667, 0.3333, 0.2176], ["Ga", 0.3333, 0.6667, 0.2176], ["Ga", 0.3333, 0.1667, 0.2176], ["Ga", 0.5, 0.5, 0.2176], ["Ga", 0.6667, 0.8333, 0.2176], ["Ga", 0.5, 0.0, 0.2176], ["Ga", 0.6667, 0.3333, 0.2176], ["Ga", 0.8333, 0.6667, 0.2176], ["Ga", 0.8333, 0.1667, 0.2176], ["N", 0.1667, 0.6667, 0.231], ["N", 0.3333, 1.0, 0.231], ["N", 0.1667, 0.1667, 0.231], ["N", 0.3333, 0.5, 0.231], ["N", 0.5, 0.8333, 0.231], ["N", 0.5, 0.3333, 0.231], ["N", 0.6667, 0.6667, 0.231], ["N", 0.8333, 1.0, 0.231], ["N", 0.6667, 0.1667, 0.231], ["N", 0.8333, 0.5, 0.231], ["N", 0.0, 0.8333, 0.231], ["N", 1.0, 0.3333, 0.231], ["H", 0.3333, 1.0, 0.2524], ["H", 0.1667, 0.1667, 0.2524], ["H", 0.3333, 0.5, 0.2524], ["H", 0.5, 0.8333, 0.2524], ["H", 0.6667, 0.6667, 0.2524], ["H", 0.6667, 0.1667, 0.2524], ["H", 0.8333, 0.5, 0.2524], ["H", 0.0, 0.8333, 0.2524], ["H", 1.0, 0.3333, 0.2524], ["Ta", 0.4915, 0.371, 0.6984], ["O", 0.5579, 0.0628, 0.6678], ["O", 0.3238, 0.4862, 0.7854], ["O", 0.3652, 0.1442, 0.6262], ["O", 0.1037, 0.5544, 0.8824], ["Ta", 0.5432, 0.8887, 0.6562], ["Ta", 0.7441, 0.33, 0.8866], ["O", 0.2448, 0.9873, 0.916], ["O", 0.8652, 0.4526, 0.9124], ["O", 0.6521, 0.4649, 0.6719], ["O", 0.6162, 0.3753, 0.8691], ["O", 0.8952, 0.9867, 0.7226], ["Ta", 0.9777, 0.1534, 0.9394], ["O", 0.9234, 0.819, 0.9106], ["O", 0.0346, 0.2781, 0.8518], ["O", 0.441, 0.9551, 0.7177], ["Ta", 0.9914, 0.6491, 0.7969], ["O", 0.2633, 0.5352, 0.9221], ["O", 0.6022, 0.607, 0.7085], ["O", 0.6367, 0.399, 0.726], ["O", 0.0615, 0.1147, 0.9041], ["O", 0.4579, 0.5072, 0.6238], ["O", 0.9921, 0.4938, 0.6259], ["O", 0.3716, 0.705, 0.9646], ["O", 0.506, 0.577, 0.8572], ["Ta", 0.0011, 0.8405, 0.6507], ["O", 0.7876, 0.9634, 0.9214], ["O", 0.9911, 0.9593, 0.6249], ["O", 0.5436, 0.7657, 0.9113], ["O", 0.428, 0.3753, 0.9045], ["O", 0.4527, 0.6893, 0.6655], ["Ta", 0.4312, 0.0595, 0.9305], ["Ta", 0.2608, 0.1763, 0.8201], ["Ta", 0.9821, 0.3277, 0.6504], ["O", 0.3142, 0.043, 0.8135], ["Ta", 0.4584, 0.6571, 0.7651], ["O", 0.676, 0.9098, 0.6854], ["Ta", 0.3453, 0.9086, 0.7945], ["O", 0.5114, 0.0488, 0.7757], ["O", 0.873, 0.7162, 0.9606], ["Nb", 0.0172, 0.1105, 0.8667], ["O", 0.1324, 0.7946, 0.6238], ["Nb", 0.4493, 0.6983, 0.8381], ["O", 0.4468, 0.9544, 0.6247], ["O", 0.5915, 0.5857, 0.7665], ["Nb", 0.5187, 0.3804, 0.9401], ["O", 0.1563, 0.5087, 0.668], ["O", 0.4397, 0.4784, 0.9629], ["Nb", 0.7326, 0.7949, 0.706], ["Nb", 0.1668, 0.6742, 0.651], ["Ta", 0.456, 0.3928, 0.8643], ["O", 0.0365, 0.493, 0.9621], ["Ta", 0.0791, 0.8448, 0.9336], ["O", 0.1709, 0.8988, 0.968], ["Ta", 0.9124, 0.1551, 0.7191], ["O", 0.6059, 0.817, 0.74], ["O", 0.3615, 0.4077, 0.6782], ["O", 0.9693, 0.9803, 0.9582], ["O", 0.8272, 0.9989, 0.8681], ["O", 0.1576, 0.8027, 0.7813], ["Ta", 0.4392, 0.6322, 0.9387], ["O", 0.1005, 0.6979, 0.9252], ["Ta", 0.3382, 0.5122, 0.6501], ["O", 0.4922, 0.9696, 0.9071], ["Ta", 0.0652, 0.4992, 0.9236], ["O", 0.0642, 0.2793, 0.7418], ["Ta", 0.3789, 0.0441, 0.6562], ["O", 0.6308, 0.5976, 0.9275], ["O", 0.3956, 0.7936, 0.7667], ["O", 0.2631, 0.5516, 0.8404], ["O", 0.3221, 0.8316, 0.6661], ["O", 0.0407, 0.5271, 0.8134], ["O", 0.8565, 0.3713, 0.6696], ["O", 0.8561, 0.8105, 0.6762], ["O", 0.3389, 0.5395, 0.736], ["O", 0.8375, 0.1516, 0.9619], ["O", 0.3867, 0.2049, 0.9584], ["O", 0.4839, 0.0143, 0.9634], ["O", 0.2609, 0.2516, 0.8592], ["O", 0.8442, 0.5441, 0.7708], ["O", 0.6934, 0.3631, 0.6233], ["O", 0.993, 0.3057, 0.916], ["O", 0.8474, 0.6611, 0.627], ["O", 0.1584, 0.3558, 0.6284], ["O", 0.7211, 0.1499, 0.888], ["Ta", 0.0648, 0.4604, 0.8495], ["O", 0.6656, 0.4096, 0.9635], ["O", 0.6449, 0.7827, 0.9641], ["Ta", 0.7748, 0.7812, 0.9367], ["O", 0.1278, 0.2705, 0.962], ["O", 0.5662, 0.2428, 0.9177], ["O", 0.6458, 0.8809, 0.6259], ["O", 0.2127, 0.2171, 0.785], ["O", 0.4452, 0.3286, 0.8249], ["Nb", 0.7209, 0.5654, 0.7465], ["Ta", 0.2537, 0.3563, 0.755], ["O", 0.8424, 0.7376, 0.7317], ["O", 0.5325, 0.7255, 0.8039], ["O", 0.3617, 0.313, 0.7316], ["Ta", 0.8004, 0.488, 0.6504], ["O", 0.9278, 0.7122, 0.8225], ["O", 0.7409, 0.1244, 0.7326], ["O", 0.1771, 0.9616, 0.6667], ["O", 0.5597, 0.8554, 0.8601], ["O", 0.9702, 0.2114, 0.6821], ["O", 0.0765, 0.0437, 0.8359], ["O", 0.3634, 0.8175, 0.824], ["Ta", 0.5539, 0.9678, 0.7439], ["O", 0.863, 0.3881, 0.8557], ["Ta", 0.6564, 0.9536, 0.893], ["O", 0.8659, 0.1958, 0.6251], ["O", 0.2852, 0.6426, 0.6235], ["O", 0.4308, 0.1974, 0.683], ["O", 0.9972, 0.6581, 0.6672]]}, "structure_after_r2scan": {"lattice_angstrom": [[9.567, 5.524, 0.0], [-9.567, 5.524, 0.0], [0.0, 0.0, 47.743]], "sites_fractional": [["Ga", 0.9966, 0.4987, 0.5866], ["Ga", 0.1615, 0.8297, 0.5856], ["Ga", 0.9966, 0.9964, 0.5876], ["Ga", 0.1632, 0.3341, 0.5888], ["Ga", 0.3265, 0.6641, 0.5855], ["Ga", 0.334, 0.1632, 0.5891], ["Ga", 0.4946, 0.4998, 0.5869], ["Ga", 0.6615, 0.8367, 0.5891], ["Ga", 0.4913, 0.9936, 0.5877], ["Ga", 0.665, 0.3327, 0.5861], ["Ga", 0.832, 0.6656, 0.5879], ["Ga", 0.8312, 0.166, 0.5873], ["N", 0.161, 0.6641, 0.5727], ["N", 0.3279, 0.9973, 0.5735], ["N", 0.1663, 0.1668, 0.5764], ["N", 0.3273, 0.4972, 0.5734], ["N", 0.4951, 0.83, 0.5736], ["N", 0.4967, 0.3328, 0.5747], ["N", 0.6648, 0.6691, 0.576], ["N", 0.8311, 0.9992, 0.5748], ["N", 0.6614, 0.1621, 0.5749], ["N", 0.8316, 0.5005, 0.5734], ["N", 0.9955, 0.831, 0.5733], ["N", 0.9981, 0.3325, 0.5739], ["Ga", 0.1658, 0.6663, 0.5325], ["Ga", 0.3328, 0.9999, 0.5331], ["Ga", 0.1671, 0.1671, 0.5343], ["Ga", 0.332, 0.4992, 0.533], ["Ga", 0.4997, 0.8331, 0.5332], ["Ga", 0.4991, 0.333, 0.5335], ["Ga", 0.6669, 0.6677, 0.5341], ["Ga", 0.8329, 0.9997, 0.5337], ["Ga", 0.6659, 0.1656, 0.5336], ["Ga", 0.8337, 0.5008, 0.533], ["Ga", 0.9992, 0.8328, 0.533], ["Ga", 0.0004, 0.3336, 0.5333], ["N", 0.0, 0.5, 0.5199], ["N", 0.1667, 0.8333, 0.5199], ["N", 0.0, 0.0, 0.5199], ["N", 0.1667, 0.3333, 0.5199], ["N", 0.3333, 0.6667, 0.5199], ["N", 0.3333, 0.1667, 0.5199], ["N", 0.5, 0.5, 0.5199], ["N", 0.6667, 0.8333, 0.5199], ["N", 0.5, 0.0, 0.5199], ["N", 0.6667, 0.3333, 0.5199], ["N", 0.8333, 0.6667, 0.5199], ["N", 0.8333, 0.1667, 0.5199], ["Ga", 0.0, 0.5, 0.4789], ["Ga", 0.1667, 0.8333, 0.4789], ["Ga", 0.0, 0.0, 0.4789], ["Ga", 0.1667, 0.3333, 0.4789], ["Ga", 0.3333, 0.6667, 0.4789], ["Ga", 0.3333, 0.1667, 0.4789], ["Ga", 0.5, 0.5, 0.4789], ["Ga", 0.6667, 0.8333, 0.4789], ["Ga", 0.5, 0.0, 0.4789], ["Ga", 0.6667, 0.3333, 0.4789], ["Ga", 0.8333, 0.6667, 0.4789], ["Ga", 0.8333, 0.1667, 0.4789], ["N", 0.1667, 0.6667, 0.4655], ["N", 0.3333, 1.0, 0.4655], ["N", 0.1667, 0.1667, 0.4655], ["N", 0.3333, 0.5, 0.4655], ["N", 0.5, 0.8333, 0.4655], ["N", 0.5, 0.3333, 0.4655], ["N", 0.6667, 0.6667, 0.4655], ["N", 0.8333, 1.0, 0.4655], ["N", 0.6667, 0.1667, 0.4655], ["N", 0.8333, 0.5, 0.4655], ["N", 0.0, 0.8333, 0.4655], ["N", 1.0, 0.3333, 0.4655], ["Ga", 0.1667, 0.6667, 0.4245], ["Ga", 0.3333, 1.0, 0.4245], ["Ga", 0.1667, 0.1667, 0.4245], ["Ga", 0.3333, 0.5, 0.4245], ["Ga", 0.5, 0.8333, 0.4245], ["Ga", 0.5, 0.3333, 0.4245], ["Ga", 0.6667, 0.6667, 0.4245], ["Ga", 0.8333, 1.0, 0.4245], ["Ga", 0.6667, 0.1667, 0.4245], ["Ga", 0.8333, 0.5, 0.4245], ["Ga", 0.0, 0.8333, 0.4245], ["Ga", 1.0, 0.3333, 0.4245], ["N", 0.0, 0.5, 0.4111], ["N", 0.1667, 0.8333, 0.4111], ["N", 0.0, 0.0, 0.4111], ["N", 0.1667, 0.3333, 0.4111], ["N", 0.3333, 0.6667, 0.4111], ["N", 0.3333, 0.1667, 0.4111], ["N", 0.5, 0.5, 0.4111], ["N", 0.6667, 0.8333, 0.4111], ["N", 0.5, 0.0, 0.4111], ["N", 0.6667, 0.3333, 0.4111], ["N", 0.8333, 0.6667, 0.4111], ["N", 0.8333, 0.1667, 0.4111], ["Ga", 0.0, 0.5, 0.3701], ["Ga", 0.1667, 0.8333, 0.3701], ["Ga", 0.0, 0.0, 0.3701], ["Ga", 0.1667, 0.3333, 0.3701], ["Ga", 0.3333, 0.6667, 0.3701], ["Ga", 0.3333, 0.1667, 0.3701], ["Ga", 0.5, 0.5, 0.3701], ["Ga", 0.6667, 0.8333, 0.3701], ["Ga", 0.5, 0.0, 0.3701], ["Ga", 0.6667, 0.3333, 0.3701], ["Ga", 0.8333, 0.6667, 0.3701], ["Ga", 0.8333, 0.1667, 0.3701], ["N", 0.1667, 0.6667, 0.3567], ["N", 0.3333, 1.0, 0.3567], ["N", 0.1667, 0.1667, 0.3567], ["N", 0.3333, 0.5, 0.3567], ["N", 0.5, 0.8333, 0.3567], ["N", 0.5, 0.3333, 0.3567], ["N", 0.6667, 0.6667, 0.3567], ["N", 0.8333, 1.0, 0.3567], ["N", 0.6667, 0.1667, 0.3567], ["N", 0.8333, 0.5, 0.3567], ["N", 0.0, 0.8333, 0.3567], ["N", 1.0, 0.3333, 0.3567], ["H", 0.3333, 1.0, 0.3353], ["H", 0.1667, 0.1667, 0.3353], ["H", 0.3333, 0.5, 0.3353], ["H", 0.5, 0.8333, 0.3353], ["H", 0.6667, 0.6667, 0.3353], ["H", 0.6667, 0.1667, 0.3353], ["H", 0.8333, 0.5, 0.3353], ["H", 0.0, 0.8333, 0.3353], ["H", 1.0, 0.3333, 0.3353], ["Ga", 0.0046, 0.5017, 0.9992], ["Ga", 0.1761, 0.8417, 0.0006], ["Ga", 0.0042, 0.0004, 0.9975], ["Ga", 0.1686, 0.3333, 0.9987], ["Ga", 0.3384, 0.6681, 0.0007], ["Ga", 0.3398, 0.1694, 0.9988], ["Ga", 0.4975, 0.499, 0.0011], ["Ga", 0.6692, 0.8311, 0.0022], ["Ga", 0.5039, 0.0032, 0.0024], ["Ga", 0.6712, 0.3394, 0.002], ["Ga", 0.8387, 0.6737, 0.9983], ["Ga", 0.8371, 0.1659, 0.0009], ["N", 0.1713, 0.6706, 0.0125], ["N", 0.3386, 0.0063, 0.0149], ["N", 0.1706, 0.1674, 0.0119], ["N", 0.3315, 0.498, 0.014], ["N", 0.5039, 0.8353, 0.0141], ["N", 0.5015, 0.3347, 0.0142], ["N", 0.6685, 0.6612, 0.014], ["N", 0.838, 0.9982, 0.0136], ["N", 0.6735, 0.1722, 0.0135], ["N", 0.8409, 0.5075, 0.0127], ["N", 0.0056, 0.8373, 0.0129], ["N", 0.004, 0.3351, 0.0133], ["Ga", 0.1671, 0.6673, 0.0539], ["Ga", 0.3335, 0.0013, 0.0549], ["Ga", 0.1672, 0.1665, 0.0533], ["Ga", 0.3325, 0.499, 0.0545], ["Ga", 0.5003, 0.8333, 0.0548], ["Ga", 0.4992, 0.333, 0.0546], ["Ga", 0.6672, 0.665, 0.0545], ["Ga", 0.8348, 0.9997, 0.0543], ["Ga", 0.6679, 0.1676, 0.0546], ["Ga", 0.8351, 0.5023, 0.0539], ["Ga", 0.0005, 0.8343, 0.0538], ["Ga", 0.0012, 0.334, 0.054], ["N", 0.0, 0.5, 0.0678], ["N", 0.1667, 0.8333, 0.0678], ["N", 0.0, 0.0, 0.0678], ["N", 0.1667, 0.3333, 0.0678], ["N", 0.3333, 0.6667, 0.0678], ["N", 0.3333, 0.1667, 0.0678], ["N", 0.5, 0.5, 0.0678], ["N", 0.6667, 0.8333, 0.0678], ["N", 0.5, 0.0, 0.0678], ["N", 0.6667, 0.3333, 0.0678], ["N", 0.8333, 0.6667, 0.0678], ["N", 0.8333, 0.1667, 0.0678], ["Ga", 0.0, 0.5, 0.1088], ["Ga", 0.1667, 0.8333, 0.1088], ["Ga", 0.0, 0.0, 0.1088], ["Ga", 0.1667, 0.3333, 0.1088], ["Ga", 0.3333, 0.6667, 0.1088], ["Ga", 0.3333, 0.1667, 0.1088], ["Ga", 0.5, 0.5, 0.1088], ["Ga", 0.6667, 0.8333, 0.1088], ["Ga", 0.5, 0.0, 0.1088], ["Ga", 0.6667, 0.3333, 0.1088], ["Ga", 0.8333, 0.6667, 0.1088], ["Ga", 0.8333, 0.1667, 0.1088], ["N", 0.1667, 0.6667, 0.1222], ["N", 0.3333, 1.0, 0.1222], ["N", 0.1667, 0.1667, 0.1222], ["N", 0.3333, 0.5, 0.1222], ["N", 0.5, 0.8333, 0.1222], ["N", 0.5, 0.3333, 0.1222], ["N", 0.6667, 0.6667, 0.1222], ["N", 0.8333, 1.0, 0.1222], ["N", 0.6667, 0.1667, 0.1222], ["N", 0.8333, 0.5, 0.1222], ["N", 0.0, 0.8333, 0.1222], ["N", 1.0, 0.3333, 0.1222], ["Ga", 0.1667, 0.6667, 0.1632], ["Ga", 0.3333, 1.0, 0.1632], ["Ga", 0.1667, 0.1667, 0.1632], ["Ga", 0.3333, 0.5, 0.1632], ["Ga", 0.5, 0.8333, 0.1632], ["Ga", 0.5, 0.3333, 0.1632], ["Ga", 0.6667, 0.6667, 0.1632], ["Ga", 0.8333, 1.0, 0.1632], ["Ga", 0.6667, 0.1667, 0.1632], ["Ga", 0.8333, 0.5, 0.1632], ["Ga", 0.0, 0.8333, 0.1632], ["Ga", 1.0, 0.3333, 0.1632], ["N", 0.0, 0.5, 0.1766], ["N", 0.1667, 0.8333, 0.1766], ["N", 0.0, 0.0, 0.1766], ["N", 0.1667, 0.3333, 0.1766], ["N", 0.3333, 0.6667, 0.1766], ["N", 0.3333, 0.1667, 0.1766], ["N", 0.5, 0.5, 0.1766], ["N", 0.6667, 0.8333, 0.1766], ["N", 0.5, 0.0, 0.1766], ["N", 0.6667, 0.3333, 0.1766], ["N", 0.8333, 0.6667, 0.1766], ["N", 0.8333, 0.1667, 0.1766], ["Ga", 0.0, 0.5, 0.2176], ["Ga", 0.1667, 0.8333, 0.2176], ["Ga", 0.0, 0.0, 0.2176], ["Ga", 0.1667, 0.3333, 0.2176], ["Ga", 0.3333, 0.6667, 0.2176], ["Ga", 0.3333, 0.1667, 0.2176], ["Ga", 0.5, 0.5, 0.2176], ["Ga", 0.6667, 0.8333, 0.2176], ["Ga", 0.5, 0.0, 0.2176], ["Ga", 0.6667, 0.3333, 0.2176], ["Ga", 0.8333, 0.6667, 0.2176], ["Ga", 0.8333, 0.1667, 0.2176], ["N", 0.1667, 0.6667, 0.231], ["N", 0.3333, 1.0, 0.231], ["N", 0.1667, 0.1667, 0.231], ["N", 0.3333, 0.5, 0.231], ["N", 0.5, 0.8333, 0.231], ["N", 0.5, 0.3333, 0.231], ["N", 0.6667, 0.6667, 0.231], ["N", 0.8333, 1.0, 0.231], ["N", 0.6667, 0.1667, 0.231], ["N", 0.8333, 0.5, 0.231], ["N", 0.0, 0.8333, 0.231], ["N", 1.0, 0.3333, 0.231], ["H", 0.3333, 1.0, 0.2524], ["H", 0.1667, 0.1667, 0.2524], ["H", 0.3333, 0.5, 0.2524], ["H", 0.5, 0.8333, 0.2524], ["H", 0.6667, 0.6667, 0.2524], ["H", 0.6667, 0.1667, 0.2524], ["H", 0.8333, 0.5, 0.2524], ["H", 0.0, 0.8333, 0.2524], ["H", 1.0, 0.3333, 0.2524], ["Ta", 0.4841, 0.3649, 0.6988], ["O", 0.5532, 0.0596, 0.6684], ["O", 0.3081, 0.4808, 0.7856], ["O", 0.3598, 0.141, 0.6266], ["O", 0.0444, 0.5414, 0.88], ["Ta", 0.5401, 0.8859, 0.656], ["Ta", 0.6961, 0.3013, 0.8844], ["O", 0.2134, 0.9778, 0.9145], ["O", 0.8134, 0.4168, 0.9115], ["O", 0.6485, 0.4612, 0.6726], ["O", 0.5671, 0.3582, 0.8731], ["O", 0.8874, 0.9853, 0.7228], ["Ta", 0.9977, 0.173, 0.9398], ["O", 0.8962, 0.8242, 0.9109], ["O", 0.9926, 0.2625, 0.8516], ["O", 0.4315, 0.9459, 0.7169], ["Ta", 0.9741, 0.6523, 0.7948], ["O", 0.215, 0.5361, 0.9165], ["O", 0.5989, 0.6037, 0.7092], ["O", 0.6253, 0.3908, 0.7264], ["O", 0.0298, 0.107, 0.9034], ["O", 0.4573, 0.5052, 0.6242], ["O", 0.9915, 0.4938, 0.626], ["O", 0.354, 0.6458, 0.9634], ["O", 0.4651, 0.5588, 0.8572], ["Ta", 0.9972, 0.838, 0.6511], ["O", 0.7407, 0.9376, 0.9218], ["O", 0.9892, 0.9579, 0.6252], ["O", 0.529, 0.7018, 0.9155], ["O", 0.3853, 0.3971, 0.9089], ["O", 0.4508, 0.6875, 0.666], ["Ta", 0.3834, 0.029, 0.937], ["Ta", 0.2315, 0.1634, 0.821], ["Ta", 0.9797, 0.3257, 0.6505], ["O", 0.2896, 0.0333, 0.8136], ["Ta", 0.4474, 0.6529, 0.7661], ["O", 0.6739, 0.9111, 0.6856], ["Ta", 0.3273, 0.9055, 0.7934], ["O", 0.4927, 0.0449, 0.7745], ["O", 0.867, 0.7289, 0.9604], ["Nb", 0.9744, 0.0932, 0.8659], ["O", 0.1315, 0.7941, 0.6239], ["Nb", 0.4079, 0.6797, 0.8384], ["O", 0.4476, 0.9544, 0.6248], ["O", 0.5784, 0.5793, 0.7675], ["Nb", 0.5352, 0.3711, 0.9391], ["O", 0.1547, 0.5075, 0.6679], ["O", 0.4494, 0.4617, 0.9624], ["Nb", 0.7282, 0.7947, 0.7065], ["Nb", 0.1627, 0.6712, 0.6505], ["Ta", 0.409, 0.3785, 0.8679], ["O", 0.0081, 0.4908, 0.961], ["Ta", 0.0485, 0.8481, 0.9337], ["O", 0.2017, 0.8894, 0.9629], ["Ta", 0.9011, 0.1521, 0.7189], ["O", 0.5978, 0.8136, 0.7408], ["O", 0.3572, 0.406, 0.6784], ["O", 0.0172, 0.0116, 0.9578], ["O", 0.7876, 0.9799, 0.8682], ["O", 0.1444, 0.7997, 0.7786], ["Ta", 0.3726, 0.552, 0.9333], ["O", 0.0457, 0.6864, 0.9234], ["Ta", 0.3364, 0.5105, 0.6501], ["O", 0.4552, 0.9328, 0.9139], ["Ta", 0.0192, 0.4946, 0.9221], ["O", 0.0527, 0.2762, 0.7417], ["Ta", 0.3753, 0.0399, 0.6563], ["O", 0.6527, 0.5546, 0.9249], ["O", 0.386, 0.7903, 0.7669], ["O", 0.2216, 0.5361, 0.8411], ["O", 0.3191, 0.8279, 0.6659], ["O", 0.0077, 0.5232, 0.8132], ["O", 0.8557, 0.372, 0.6699], ["O", 0.8533, 0.8075, 0.677], ["O", 0.3293, 0.536, 0.7366], ["O", 0.8537, 0.1444, 0.9635], ["O", 0.3758, 0.186, 0.9598], ["O", 0.4912, 0.014, 0.9651], ["O", 0.2214, 0.2329, 0.8614], ["O", 0.8285, 0.5385, 0.7694], ["O", 0.6903, 0.3601, 0.6237], ["O", 0.9699, 0.3008, 0.9168], ["O", 0.8458, 0.6596, 0.6272], ["O", 0.1567, 0.3548, 0.6285], ["O", 0.6686, 0.1196, 0.8862], ["Ta", 0.0192, 0.4441, 0.8483], ["O", 0.6595, 0.3787, 0.9646], ["O", 0.658, 0.7802, 0.9659], ["Ta", 0.7284, 0.7523, 0.9333], ["O", 0.154, 0.3134, 0.9591], ["O", 0.5177, 0.2092, 0.9175], ["O", 0.6429, 0.8742, 0.6263], ["O", 0.196, 0.2117, 0.7852], ["O", 0.4097, 0.3173, 0.828], ["Nb", 0.7051, 0.5617, 0.7459], ["Ta", 0.2414, 0.351, 0.7551], ["O", 0.8319, 0.7403, 0.7336], ["O", 0.5077, 0.714, 0.8056], ["O", 0.353, 0.3105, 0.7316], ["Ta", 0.7963, 0.4855, 0.6507], ["O", 0.9106, 0.7233, 0.8187], ["O", 0.7304, 0.12, 0.7331], ["O", 0.1725, 0.9558, 0.6674], ["O", 0.5019, 0.8154, 0.8656], ["O", 0.9646, 0.2102, 0.6819], ["O", 0.0425, 0.0348, 0.8349], ["O", 0.3403, 0.8105, 0.823], ["Ta", 0.5425, 0.9629, 0.7438], ["O", 0.8121, 0.3622, 0.8535], ["Ta", 0.6101, 0.9315, 0.896], ["O", 0.8625, 0.1944, 0.6253], ["O", 0.2854, 0.6421, 0.6235], ["O", 0.423, 0.1914, 0.6835], ["O", 0.9946, 0.6563, 0.6673]]}, "definitions": "The barrier for holes is the channel's valence edge less the insulator's, and that for electrons is the insulator's conduction edge less the channel's. By our own rule, the glass's valence edge passes over one filled level for every 20 anions, which in oxides usually puts it 0.2 to 0.7 eV under the highest, and with nitrogen can put it further. Its conduction edge passes over up to as many empty levels that are spread over fewer than ten atoms.", "run_times": ["r²SCAN and HSE06 on the channel's crystal (4 atoms): 11 s on 16 vCPUs (Intel Xeon).", "melt, quench and vibrations of the glass with PET-MAD, 6 runs (105 atoms): 1,730 to 3,274 s each on 4 vCPUs (AMD EPYC).", "r²SCAN relaxation of the glass in the DFT code, 6 runs (105 atoms): 394 to 1,027 s each on 16 vCPUs (Intel Xeon).", "levels of the glass in the DFT code, once with HSE06 and twice with dielectric-dependent PBE0, 6 runs (105 atoms): 296 to 383 s each on 16 vCPUs (AMD EPYC).", "melt and quench of the insulator on the channel with PET-MAD, 10 runs (282 atoms): 1,090 to 1,834 s each on 16 vCPUs (AMD EPYC, Intel Xeon).", "r²SCAN relaxation of the stack in the DFT code, 10 runs (372 atoms): 410 to 1,244 s each on 16 vCPUs (AMD EPYC, Intel Xeon)."]}